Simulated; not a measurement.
{"title": "Ge₂H₆(g) → GeH₃* + GeH₃*, at the two atoms of one dimer (bare Si and bare Si) on otherwise H-covered Si(001)-2×1, with one Ge atom in the nearest like top site that isn't bonded to the site", "sort": "dissociative adsorption", "process": "epitaxy on Si from the vapour, or its doping, pretreatment or contamination", "equation": "Ge₂H₆(g) → GeH₃* + GeH₃*", "surface": "H-covered Si(001)-2×1, with one Ge atom in the nearest like top site that isn't bonded to the site: rows of dimers, eight to a cell. Each dangling bond bears H, except at the reacting site. The site is the two atoms of one dimer (Si and Si), which are bare. What it costs to uncover a site isn't counted. In the equation, * marks a group on the surface.", "molecules": ["digermane"], "series": [{"series": "dissociative adsorption, as a guest atom changes (reaction: Ge₂H₆(g) → GeH₃* + GeH₃*; crystal: Si; face: (001)-2×1; cover of the other sites: H; at the two atoms of one dimer (bare Si and bare Si))", "what_changes": "a guest atom", "here": "with one Ge atom in the nearest like top site that isn't bonded to the site"}, {"series": "dissociative adsorption, as the reaction changes (crystal: Si; face: (001)-2×1; cover of the other sites: H; a guest atom: with one Ge atom in the nearest like top site that isn't bonded to the site; at the two atoms of one dimer (bare Si and bare Si))", "what_changes": "the reaction", "here": "Ge₂H₆(g) → GeH₃* + GeH₃*"}], "method": {"slab": "The slab has 7 atomic layers, and was built at the bulk's r²SCAN+rVV10 lattice constants. Its lowest two layers are held, as is the underside's ending of H. The top's reconstruction and cover were chosen, and weren't tested against others. For this record DFT relaxed all but the 64 held atoms of the slab's 158 (GeSi₁₁₁H₄₆), in a periodic cell of 15.37 by 15.37 Å at 90° (2.36 nm²) that is 27.5 Å high.", "dft": "Plane-wave PAW DFT in our DFT code, with a cutoff of 510 eV (around which the plane waves fade out), the single k-point (0.25, 0.25), Gaussian smearing of 0.02 eV and a dipole correction. Each gas is one molecule in a box, at the same cutoff. Structures were converged on r²SCAN+rVV10's own forces, to 0.03 eV/Å unless a doubt says otherwise, by our optimiser, in which a learned potential only chooses the next point. Each energy is then a single point with a search for lower electronic states, magnetic ones included. The values in HSE06-D3(BJ), rev-vdW-DF2, RPBE and ωB97M-V are such single points on r²SCAN+rVV10's structures, and not those methods' own minima or saddles. RPBE has no dispersion term, so can put a state that dispersion binds, as it does a large adsorbed molecule, far too high.", "search": "Paths were searched with the potential PET-MAD (PET-MAD-S 1.6, learned from r²SCAN without spin), with D3(BJ) added. From 2 choices of reacting atoms it relaxed 296 poses with the bonds half made, tried to climb from 17 of them to saddles, and drove the bonds from 30 other starts, and found 30 paths, repeats included. 5 of the lowest paths were then tried in DFT. A path, or another reaction altogether, may exist.", "zero_point_terms": "They are harmonic, from the vibrations of 14 atoms at and around the reacting bonds, with all the others held. Each is for r²SCAN+rVV10's own states, and needn't suit a method whose value is between others.", "warnings": "The optimiser's points go through the program's interface for dynamics, which can warn of a trajectory's energy whenever the search jumps to an unrelated structure. A real change of electronic state at a given structure shows against its single point, and is then listed as a doubt."}, "known_errors": ["This sort of step missed our check against measurements. Against 3 measured activation energies of hydrides' and HCl's sticking on Si(001) and Ge(001), with zero-point terms added and the lowest of our mechanisms for each, r²SCAN+rVV10 was off by 0.33 eV on average (98% of their mean size), and too low in each. On the same structures the error was 0.26 eV (77%) in HSE06-D3(BJ), 0.21 eV (62%) in rev-vdW-DF2, 0.19 eV (57%) in RPBE. An apparent activation energy of sticking is only a rough measure of the saddle's energy from the gas.", "In 94 random steps of this kind, a second search with two to four times the tries found a path more than 0.1 eV lower, or one with no barrier, in 6, where barriers averaged 1.0 eV. Six slower ones hadn't ended, and neither search can find a mechanism that wasn't among its routes.", "On our structures, mostly of non-metals, VASP's single points repeated 133 of r²SCAN+rVV10's barriers to 0.008 eV on average (1% of their mean size), and 159 reaction energies to 0.012 eV (1%). A finer k-mesh moved such values by under 0.01 eV on average (under 1%), and by 0.17 eV at most.", "Energies are electronic ones, extrapolated to no smearing, with no zero-point, thermal or entropy terms and no spin–orbit coupling. They hold for this slab and coverage, and the slab's size wasn't varied for this case."], "reacting_bonds": {"where_the_product's_search_began": "GeH₃ goes to a surface Si atom and GeH₃ to the other", "bonds_to_form": ["Ge159–Si11", "Ge160–Si12"], "bonds_to_break": ["Ge159–Ge160"]}, "outcome": "No path for this step was found, so the barrier is unknown. One search ended thus: “It reacted in another way first.” The product is the lowest that a separate search with the potential found, relaxed by DFT.", "values": [{"quantity": "barrier", "definition": "No path was found.", "eV": null}, {"quantity": "adsorption energy", "definition": "The energy of the adsorbed complex less that of the reactants apart. It's negative where the gas binds, before it reacts. Only places near the reacting sites were searched.", "eV": {"r²SCAN+rVV10": -0.53, "HSE06-D3(BJ)": -0.72, "rev-vdW-DF2": -0.52, "RPBE": 0.23}, "agreement": "The slab's 3 methods with dispersion agree on the sign, and span 0.20 eV, or 38% of r²SCAN+rVV10's value. RPBE, without dispersion, has the opposite sign to r²SCAN+rVV10.", "zero_point_term_to_add_eV": {"r²SCAN+rVV10": 0.01}}, {"quantity": "reaction energy", "definition": "The energy of the surface after the step less that of the reactants apart. It's negative where the step releases energy.", "eV": {"r²SCAN+rVV10": -2.68, "HSE06-D3(BJ)": -2.89, "rev-vdW-DF2": -2.48, "RPBE": -1.86}, "agreement": "The slab's 3 methods with dispersion agree on the sign, and span 0.41 eV, or 15% of r²SCAN+rVV10's value. RPBE, without dispersion, has the same sign as r²SCAN+rVV10.", "zero_point_term_to_add_eV": {"r²SCAN+rVV10": 0.04}}], "notes": ["HSE06-D3(BJ)'s values are less sure, since the program warned of the surface before the step (dispersion reference change)."], "states": {"about": "All of these are r²SCAN+rVV10's, unless a key names another method. An atom's number is its place in the cell, and a bonded neighbour is any atom within about 1.3 times the sum of the covalent radii, which at a saddle can be a mere contact. Energies count from the surface before the step, with any arriving gas far away. Stiff vibrations are the harmonic ones above 1300 cm⁻¹, of the atoms around the reacting bonds alone. Bader's charges are left out where their basins were doubtful, and on a slab with covalent bonds between like atoms, where their signs can mislead. Löwdin's are on another scale, and are too positive by the electrons that their orbitals miss, as their mean shows. A slab's gap and edges are those of the whole thin slab at its k-points, surface states and underside included, so they aren't the material's own. Those points omit Γ, so they can overstate even the slab's gap, and serve only to compare states. Where a molecule has no bound empty level, its LUMO is a state of its box. The dipole is the whole cell's, and is positive where its positive end is on top.", "in_order": [{"state": "the surface before the step", "is": "a minimum", "bonded_neighbours_Å": {"Si11": "Si12 2.30, Si23 2.37, Si27 2.38", "Si12": "Si11 2.30, Si28 2.33, Si24 2.33"}, "loewdin_charges_e": {"Si11": -0.14, "Si12": 0.22, "mean of all atoms": 0.04}, "gap_eV": {"r²SCAN+rVV10": 1.19, "HSE06-D3(BJ)": 1.58}, "band_edges_from_the_vacuum_eV": {"r²SCAN+rVV10": {"highest_filled": -5.16, "lowest_empty": -3.97}, "HSE06-D3(BJ)": {"highest_filled": -5.35, "lowest_empty": -3.77}}, "dipole_e_Å": 0.14}, {"state": "the arriving gas", "is": "a molecule of Ge₂H₆", "lengths_Å": {"Ge159–Ge160": 2.4}, "stiff_vibrations_per_cm": [2136, 2141, 2145, 2146, 2155, 2156], "bonded_neighbours_Å": {"Ge159": "H166 1.52, H165 1.52, H164 1.52, Ge160 2.40", "Ge160": "H162 1.52, H163 1.52, H161 1.52, Ge159 2.40"}, "loewdin_charges_e": {"Ge159": 0.28, "Ge160": 0.28, "mean of all atoms": 0.04}, "homo_lumo_gap_eV": {"r²SCAN+rVV10": 6.99, "HSE06-D3(BJ)": 7.16}}, {"state": "the adsorbed complex", "is": "a minimum off the path, the lowest that was found with the gas whole, which may lie at another site", "energy_eV": -0.53, "lengths_Å": {"Ge159–Ge160": 2.4, "H164–Si12": 1.8, "Ge159–Si12": 3.23}, "stiff_vibrations_per_cm": [1747, 2136, 2149, 2158, 2169, 2177], "bonded_neighbours_Å": {"Si12": "H164 1.80, Si28 2.35, Si24 2.35, Si11 2.37", "Ge159": "H166 1.52, H165 1.52, H164 1.61, Ge160 2.40", "Ge160": "H162 1.52, H163 1.52, H161 1.52, Ge159 2.40", "H164": "Ge159 1.61, Si12 1.80"}, "loewdin_charges_e": {"Si12": 0.24, "Ge159": 0.38, "Ge160": 0.29, "H164": -0.07, "mean of all atoms": 0.04}, "gap_eV": {"r²SCAN+rVV10": 1.37, "HSE06-D3(BJ)": 1.8}, "dipole_e_Å": 0.53, "other_bonds_since_the_reactants": "Si12–H164 formed"}, {"state": "the surface after the step", "is": "a minimum", "energy_eV": -2.68, "lengths_Å": {"Ge159–Si11": 2.37, "Ge160–Si12": 2.37, "Ge159–Ge160": 4.13}, "stiff_vibrations_per_cm": [2116, 2118, 2128, 2130, 2134, 2136], "bonded_neighbours_Å": {"Si11": "Si27 2.35, Si23 2.35, Si12 2.41, Ge159 2.37", "Si12": "Si24 2.36, Si28 2.36, Si11 2.41, Ge160 2.37", "Ge159": "H164 1.53, H166 1.53, H165 1.53, Si11 2.37", "Ge160": "H161 1.53, H163 1.53, H162 1.53, Si12 2.37"}, "loewdin_charges_e": {"Si11": 0.04, "Si12": 0.05, "Ge159": 0.24, "Ge160": 0.24, "mean of all atoms": 0.04}, "gap_eV": {"r²SCAN+rVV10": 1.98, "HSE06-D3(BJ)": 2.44}, "band_edges_from_the_vacuum_eV": {"r²SCAN+rVV10": {"highest_filled": -5.38, "lowest_empty": -3.4}, "HSE06-D3(BJ)": {"highest_filled": -5.63, "lowest_empty": -3.2}}, "dipole_e_Å": 0.2}]}, "structures": {"about": "Positions in Å of the reacting groups and the atoms that hold them, with the vacuum along +z. The slab is periodic in its plane, so two bonded atoms may be printed a cell apart. The minima and saddles are r²SCAN+rVV10's.", "the surface before the step": "Si11 8.25 7.70 15.20; Si12 10.45 7.69 14.54; Si23 7.80 5.84 13.80; Si24 11.43 5.72 13.77; Si27 7.80 9.57 13.80; Si28 11.43 9.66 13.76", "the surface after the step": "Si11 8.40 7.70 14.99; Si12 10.81 7.69 14.99; Si23 7.79 5.79 13.76; Si24 11.42 5.77 13.76; Si27 7.80 9.62 13.75; Si28 11.42 9.61 13.77; Ge159 7.54 7.76 17.20; Ge160 11.67 7.62 17.20; H161 11.52 8.98 17.89; H162 10.92 6.58 18.03; H163 13.15 7.25 17.18; H164 7.67 6.40 17.88; H165 8.30 8.79 18.03; H166 6.07 8.16 17.17"}, "run_times": ["relaxations with the learned potential PET-MAD and D3(BJ) (158 atoms): 57 s on 8 vCPUs (AMD EPYC).", "search for the step's paths with the learned potential PET-MAD and D3(BJ), 2 runs (166 atoms): 4,097 to 4,727 s each on 16 vCPUs (AMD EPYC, Intel Xeon).", "r²SCAN+rVV10 relaxation in our DFT code, with the learned potential PET-MAD choosing the steps, 8 runs (158 to 166 atoms): 65 to 236 s each on 16 vCPUs (AMD EPYC).", "r²SCAN+rVV10 single point in our DFT code, with a search for lower electronic states, 8 runs (158 to 166 atoms): 107 to 208 s each on 16 vCPUs (AMD EPYC, Intel Xeon).", "r²SCAN+rVV10 relaxation of a molecule in our DFT code, with the learned potential PET-MAD choosing the steps (8 atoms): 21 s on 8 vCPUs (AMD EPYC).", "r²SCAN+rVV10 single point of a molecule in our DFT code, with a search for lower electronic states (8 atoms): 20 s on 8 vCPUs (AMD EPYC).", "r²SCAN+rVV10 search for saddles and their ends in our DFT code, with the learned potential PET-MAD choosing the steps, 2 runs (166 atoms): 6,167 to 11,709 s each on 16 vCPUs (AMD EPYC).", "search for the lowest product with the learned potential PET-MAD and D3(BJ) (166 atoms): 451 s on 16 vCPUs (AMD EPYC).", "rev-vdW-DF2 single point of a molecule in our DFT code, with a search for lower electronic states (8 atoms): 14 s on 8 vCPUs (AMD EPYC).", "RPBE single point of a molecule in our DFT code, with a search for lower electronic states (8 atoms): 6 s on 8 vCPUs (AMD EPYC).", "HSE06-D3(BJ) single point of a molecule in our DFT code, with a search for lower electronic states (8 atoms): 18 s on 8 vCPUs (AMD EPYC).", "rev-vdW-DF2 single point in our DFT code, with a search for lower electronic states, 4 runs (158 to 166 atoms): 66 to 109 s each on 16 vCPUs (AMD EPYC).", "RPBE single point in our DFT code, with a search for lower electronic states, 4 runs (158 to 166 atoms): 54 to 89 s each on 16 vCPUs (AMD EPYC).", "HSE06-D3(BJ) single point in our DFT code, with a search for lower electronic states, 3 runs (158 to 166 atoms): 21 to 30 s each on one H200.", "r²SCAN+rVV10 force constants by finite differences in our DFT code, 4 runs (158 to 166 atoms): 538 to 1,510 s each on 16 vCPUs (AMD EPYC).", "r²SCAN+rVV10 force constants by finite differences in our DFT code (8 atoms): 106 s on 8 vCPUs (AMD EPYC).", "HSE06-D3(BJ) single point in our DFT code, with a search for lower electronic states (166 atoms): 25 s on one H100.", "ωB97M-V single point in our DFT code, with a search for lower electronic states, 2 runs (166 atoms): 78 to 86 s each on one H200."]}